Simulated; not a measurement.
{"subject": "a clean grain boundary", "material": "W (bcc)", "boundary": "Σ89 (13 3 0)[001] symmetric tilt boundary", "method": "Plane-wave PAW DFT in our DFT code, at 0 K, without vibrations or spin–orbit coupling. The cell is a periodic bicrystal of 142 atoms, with two equivalent boundaries about 17 Å apart. r²SCAN relaxed its atoms (to 0.01 eV/Å, from a shaken start in place of the program's test for saddles) and its third vector, with the other two held at r²SCAN's bulk lattice. The boundary's energy is the bicrystal's excess over the perfect crystal, on the same k-points in the plane. The work of separation is the energy to part one boundary into two faces in the same repeat, so it has no plastic work and no larger reconstruction. The faces are as the cut leaves them, and may keep part of the boundary. r²SCAN relaxed the faces on a coarser mesh, and their energy is on the bicrystal's. The values in PBEsol and RPBE are single points on r²SCAN's structures, scaled evenly to each method's own bulk volume. The bicrystal's mesh has 46 k-points, a Gaussian smearing of 0.15 eV is extrapolated to none, and the smooth cutoff's middle is 450 eV in r²SCAN, 450 eV in PBEsol and 450 eV in RPBE. The search for lower electronic states was on for these energies.", "search": "Potentials only proposed the structures. 1,941 trials, many with annealing, varied the grains' slide and the boundary's number of atoms, in one coincidence cell alone. Most ran on the learned potential NEP89, and the learned potential PET-MAD ranked the best. The first two searches, which were independent, ended on the same energy. r²SCAN relaxed 3 candidates, and this is the lowest that ended soundly, or the simplest within 0.003 J/m² plus 0.7% of it. The cut is the weakest that the potential found among 90 flat and wavy ones, with the two weakest compared in r²SCAN.", "lab_check": "This sort missed its lab check, of clean boundaries in metals. The median of three of our higher-energy boundaries stood for a polycrystal. The energies were measured hot, and ours are at 0 K. Works of separation are unchecked.", "our_tests": "These are of samples from all our crystals. Of 62 boundaries searched again, about three times as long and from other seeds, 4 fell by 3 to 5% in energy and no other by over 1%. In 30, grains 1.7 times as thick changed the energy by 1.3% on average (at most 6.5%), and the excess volume by 0.03 Å (10% of its mean). Relaxing 13 again, with no symmetry and the program's own tolerances and test for saddles, left 12 within 0.5%, while one grain of the other transformed. On six, VASP's r²SCAN was within 3% of our DFT code's in the work of separation, and in the energy within 4%, or 0.003 J/m² for a twin of 0.02.", "geometry": {"relation": "The upper grain is the lower one turned by 180° about the boundary's normal.", "disorientation_deg": 26.0, "lower_grain's_directions": {"x": "[001]", "y": "[3 -13 0]"}, "r²SCAN_lattice_constants_A": [3.169, 3.169, 3.169], "in_series": ["symmetric tilt about [001], at 26.0° (the tilt angle, which is 0° on (100))"]}, "boundary_energy_J_m2": {"r²SCAN": 2.684, "PBEsol": 2.559, "RPBE": 2.385}, "work_of_separation_J_m2": {"r²SCAN": 5.71, "PBEsol": 5.85, "RPBE": 4.95}, "agreement": "The methods agree on the sign of the boundary's energy, and span 11% of r²SCAN's value. The methods agree on the sign of the work of separation, and span 16% of r²SCAN's value.", "r²SCAN_plain_faces": {"about": "r²SCAN relaxed the perfect crystal's slab, 14 Å thick or more and in its smallest repeat, at the flat cut on this plane that the potential found weakest. Where the grains' planes differ, it's the mean of their two slabs. The work to those faces is the work of that cleaving less the boundary's energy.", "work_of_cleaving_the_perfect_crystal_J_m2": 8.39, "work_of_separation_to_those_faces_J_m2": 5.7}, "r²SCAN_form": {"about": "A bond joins atoms within 3.83 Å. An atom is disturbed if its nearest shells, of twelve or more atoms, lie, as a root mean square, over a tenth of the shortest bond from their places in either grain. A hole's radius is the distance from its middle to the nearest nucleus. Counts are for one boundary.", "excess_volume_A3_per_A2": 0.3, "repeat_in_coincidence_cells": 1, "repeat's_area_A2": 67.0, "the_boundary's_plane_is": "no mirror or glide plane", "disturbed_atoms_per_nm2": 29.9, "net_bonds_missing_per_nm2": 13.4, "bonds_cut_in_separation_per_nm2": 49.3, "shortest_distances_A": {"bicrystal": {"W–W": 2.54}, "bulk": {"W–W": 2.74}}, "roomiest_hole's_radius_A": {"bicrystal": 2.34, "bulk": 1.77}}, "r²SCAN_sites": {"about": "The 12 most disturbed of the boundary's unlike sites, and then the bulk's.", "columns": ["element", "height_over_the_boundary_A", "in_each_repeat", "bonds", "shortest_bond_A", "mean_bond_A", "voronoi_volume_A3", "bader_charge_e"], "rows": [["W", -0.21, 1, 15, 2.87, 3.14, 19.8, 0.12], ["W", -0.03, 1, 12, 2.57, 2.89, 16.2, -0.11], ["W", -0.29, 1, 13, 2.64, 2.87, 15.4, -0.02], ["W", 1.02, 1, 12, 2.61, 2.89, 16.4, -0.05], ["W", 1.0, 1, 12, 2.54, 2.88, 16.2, -0.05], ["W", -0.28, 1, 15, 2.79, 3.1, 18.9, 0.09], ["W", -1.54, 1, 12, 2.54, 2.88, 16.4, -0.01], ["W", -1.58, 1, 12, 2.61, 2.89, 16.9, 0.03], ["W", 1.29, 1, 15, 2.76, 3.11, 19.1, 0.07], ["W", 2.53, 1, 12, 2.57, 2.89, 16.9, 0.04], ["W", -0.33, 1, 13, 2.7, 2.89, 15.9, -0.01], ["W", 1.33, 1, 13, 2.67, 2.88, 15.7, 0.0], ["W", "bulk", null, 14, 2.74, 2.93, 15.9, 0.0]]}, "r²SCAN_other_forms": [{"repeat_in_coincidence_cells": 1, "boundary_energy_J_m2": 2.697, "excess_volume_A3_per_A2": 0.29}, {"repeat_in_coincidence_cells": 1, "boundary_energy_J_m2": 2.816, "excess_volume_A3_per_A2": 0.29}], "r²SCAN_structure": {"about": "The relaxed bicrystal, in Cartesian Å. One boundary lies at z = 17.16, and the other at about 0.", "cell": [[3.169, 0.0, 0.0], [-1.584, 21.14, 0.0], [0.0, 0.0, 34.32]], "atoms": ["W 0.00 4.76 1.00", "W 0.00 17.81 1.02", "W 0.00 14.51 1.29", "W 1.58 9.55 1.33", "W 0.00 1.56 1.35", "W 1.58 6.62 1.95", "W 1.58 19.69 2.00", "W 0.00 11.51 2.53", "W 1.58 3.45 2.72", "W 1.58 16.48 2.76", "W 0.00 8.43 3.18", "W 1.58 0.37 3.24", "W 1.58 13.45 3.47", "W 0.00 5.37 3.91", "W 0.00 18.42 3.97", "W 1.58 10.34 4.36", "W 0.00 2.24 4.51", "W 0.00 15.32 4.63", "W 1.58 7.25 5.06", "W 1.58 20.31 5.14", "W 0.00 12.27 5.48", "W 1.58 4.15 5.75", "W 1.58 17.22 5.85", "W 0.00 9.16 6.23", "W 1.58 1.05 6.38", "W 1.58 14.15 6.59", "W 0.00 6.06 6.95", "W 0.00 19.12 7.06", "W 1.58 11.06 7.39", "W 0.00 2.95 7.61", "W 0.00 16.04 7.76", "W 1.58 7.96 8.13", "W 1.58 21.01 8.27", "W 0.00 12.96 8.54", "W 1.58 4.86 8.82", "W 1.58 17.94 8.96", "W 0.00 9.87 9.29", "W 1.58 1.77 9.49", "W 1.58 14.85 9.69", "W 0.00 6.77 10.01", "W 0.00 19.84 10.17", "W 1.58 11.77 10.47", "W 0.00 3.67 10.70", "W 0.00 16.75 10.86", "W 1.58 8.67 11.20", "W 0.00 0.59 11.39", "W 0.00 13.66 11.63", "W 1.58 5.57 11.90", "W 1.58 18.67 12.06", "W 0.00 10.57 12.37", "W 1.58 2.46 12.58", "W 1.58 15.55 12.74", "W 0.00 7.46 13.10", "W 0.00 20.57 13.30", "W 1.58 12.47 13.57", "W 0.00 4.36 13.76", "W 0.00 17.51 13.88", "W 1.58 9.35 14.24", "W 0.00 1.26 14.55", "W 0.00 14.34 14.74", "W 1.58 6.24 14.98", "W 1.58 19.49 15.22", "W 0.00 11.30 15.42", "W 1.58 3.12 15.58", "W 1.58 16.29 15.62", "W 0.00 8.04 16.22", "W 0.00 5.05 16.83", "W 0.00 18.18 16.87", "W 1.58 13.23 16.88", "W 1.58 0.26 16.95", "W 1.58 9.93 17.13", "W 1.58 16.38 18.16", "W 1.58 3.33 18.18", "W 1.58 6.63 18.45", "W 0.00 11.59 18.49", "W 1.58 19.58 18.51", "W 0.00 14.52 19.11", "W 0.00 1.45 19.16", "W 1.58 9.63 19.69", "W 0.00 17.69 19.88", "W 0.00 4.66 19.92", "W 1.58 12.71 20.34", "W 0.00 20.77 20.40", "W 0.00 7.69 20.63", "W 1.58 15.77 21.07", "W 1.58 2.72 21.13", "W 0.00 10.80 21.52", "W 1.58 18.89 21.67", "W 1.58 5.82 21.79", "W 0.00 13.89 22.22", "W 0.00 0.83 22.30", "W 1.58 8.87 22.64", "W 0.00 16.99 22.91", "W 0.00 3.92 23.01", "W 1.58 11.98 23.39", "W 0.00 20.09 23.54", "W 0.00 6.99 23.75", "W 1.58 15.08 24.11", "W 1.58 2.02 24.22", "W 0.00 10.08 24.55", "W 1.58 18.19 24.77", "W 1.58 5.10 24.92", "W 0.00 13.18 25.29", "W 0.00 0.13 25.43", "W 1.58 8.18 25.70", "W 0.00 16.28 25.98", "W 0.00 3.20 26.12", "W 1.58 11.27 26.45", "W 0.00 19.37 26.65", "W 0.00 6.29 26.85", "W 1.58 14.37 27.17", "W 1.58 1.30 27.33", "W 0.00 9.37 27.63", "W 1.58 17.47 27.86", "W 1.58 4.39 28.02", "W 0.00 12.47 28.36", "W 1.58 20.55 28.55", "W 1.58 7.48 28.79", "W 0.00 15.57 29.06", "W 0.00 2.47 29.22", "W 1.58 10.57 29.53", "W 0.00 18.68 29.74", "W 0.00 5.59 29.90", "W 1.58 13.68 30.26", "W 1.58 0.57 30.46", "W 0.00 8.67 30.73", "W 1.58 16.78 30.92", "W 1.58 3.63 31.04", "W 0.00 11.79 31.40", "W 1.58 19.88 31.71", "W 1.58 6.80 31.90", "W 0.00 14.90 32.14", "W 0.00 1.65 32.38", "W 1.58 9.84 32.58", "W 0.00 18.02 32.74", "W 0.00 4.85 32.78", "W 1.58 13.10 33.38", "W 1.58 16.09 33.99", "W 1.58 2.96 34.03", "W 0.00 7.91 34.04", "W 0.00 20.88 34.11", "W 0.00 11.21 34.29"]}, "run_times": ["search for the boundary's low forms, on the learned potential NEP89 (in LAMMPS) and the learned potential PET-MAD, 2 runs: 501 to 532 s each on 16 vCPUs (AMD EPYC).", "r²SCAN relaxation of the bulk, in our DFT code (1 atoms): 18 s on 16 vCPUs (AMD EPYC).", "r²SCAN relaxation of one form of the boundary, with single points of it and of the perfect crystal, in our DFT code, 3 runs (142 to 146 atoms): 309 to 409 s each on 32 vCPUs (AMD EPYC).", "r²SCAN single points of the bicrystal and the perfect crystal, in our DFT code (142 atoms): 1,640 s on 32 vCPUs (AMD EPYC).", "search for the weakest cut, on the learned potential PET-MAD (142 atoms): 118 s on 16 vCPUs (AMD EPYC).", "r²SCAN relaxation and single point of the cleaved cell, in our DFT code, 2 runs (142 atoms): 3,550 to 4,206 s each on 32 vCPUs (AMD EPYC, Intel Xeon).", "PBEsol relaxation of the bulk, in our DFT code (1 atoms): 13 s on 16 vCPUs (AMD EPYC).", "PBEsol single points of the bicrystal and the perfect crystal, in our DFT code (142 atoms): 60 s on one H100.", "PBEsol single point of the cleaved cell, in our DFT code (142 atoms): 2,159 s on 32 vCPUs (Intel Xeon).", "RPBE relaxation of the bulk, in our DFT code (1 atoms): 14 s on 16 vCPUs (AMD EPYC).", "RPBE single points of the bicrystal and the perfect crystal, in our DFT code (142 atoms): 61 s on one H100.", "RPBE single point of the cleaved cell, in our DFT code (142 atoms): 3,604 s on 32 vCPUs (Intel Xeon).", "r²SCAN single points of the bicrystal and the perfect crystal, in our DFT code, 2 runs (142 to 146 atoms): 105 s each on one H100.", "search for the perfect crystal's weakest flat cut, on the learned potential PET-MAD (59 atoms): 26 s on 8 vCPUs (AMD EPYC).", "r²SCAN relaxation and single point of the cleaved cell, in our DFT code (59 atoms): 731 s on 16 vCPUs (AMD EPYC)."]}